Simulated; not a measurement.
{"formula": "In2VF4", "space_group": "I4/mmm", "property": "band gap", "method": {"name": "HSE06, without phonons or spin–orbit coupling", "program": "dft", "known_error": "In our tests on 44 magnetic insulators of 3d metals, HSE06 missed the measured gap, mostly an edge of absorption, by 0.7 eV on average, and was usually too wide."}, "notes": ["Whether the gap is direct is judged in the zone of the magnetic cell, which is twice as large as the crystal's primitive cell and folds its bands.", "HSE06 can hold up moments and open a false gap in a compound that is really a metal, as many with one d electron or a mixed valence are.", "HSE06 with spin–orbit coupling isn't set up here for magnets.", "Spin–orbit coupling, which is left out, may change this gap.", "The remaining notes are on the crystal's structure and ground state.", "r²SCAN+U can choose the wrong magnetic order, or give one to a crystal that really has none."], "structure": {"cell": {"a": 4.139, "c": 13.798}, "sites": [["In", "4e", 0, 0, 0.3476], ["V", "2a", 0, 0, 0], ["F", "4c", 0, 0.5, 0], ["F", "4e", 0, 0, 0.1506]], "relaxed_in": "r²SCAN+U (U = 1 eV on V)", "starting_structure": "a calculated one from the Alexandria database"}, "values": {"band_gap_eV": 1.44, "gap_type": "indirect", "least_direct_gap_eV": 1.47, "band_gap_with_spin_orbit_eV": null, "sizes_of_the_largest_moments_within_atomic_spheres_μB": {"V": 2.25}}, "ground_state": {"method": "r²SCAN+U", "program": "dft", "energy_above_hull_meV_per_atom": 121, "band_gap_eV": 0.68, "magnetic_order": "antiferromagnetic"}, "run_times": {"this_property": ["HSE06 single point with band energies (14 atoms, 36 k-points, bands at 5 k-points, spin-polarised): 36 s on 16 vCPUs (AMD EPYC)."]}}